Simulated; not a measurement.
{"formula": "MgSiO3", "space_group": "P2_1/c", "property": "point defect", "of": {"defect": "F on O's site", "site": ["O", "4e", 0.3938, 0.2185, 0.5115]}, "method": {"name": "HSE06 supercell at one k-point, with the atoms relaxed from where r²SCAN left them after a search in PBEsol, and corrected for its size, with r²SCAN's changes of energy in a larger supercell of 160 atoms", "program": "VASP 6.6.1, with our DFT code for the band gap and the permittivities, and pydefect 0.10.1 for the correction", "known_error": "Twenty donors' levels were 0.13 eV from measured ones on average, but the eight deeper than 0.1 eV were 0.3 off and the worst 1.2; those tests had no larger supercell and no relaxation in the hybrid."}, "notes": ["Only the nearest neighbours are listed, so longer bonds may be left out. An element's sites are numbered in the order in which the structure lists them.", "The remaining notes are on the crystal's structure and ground state.", "The gap in r²SCAN is typically 20 to 30% too narrow, by our tests."], "caution": "Some of these results are doubtful; see the notes after them.", "structure": {"cell": {"a": 9.375, "b": 8.81, "c": 5.166, "beta": 103.28}, "sites": [["Mg", "4e", 0.2441, 0.0127, 0.4573], ["Mg", "4e", 0.2489, 0.6536, 0.4652], ["Si", "4e", 0.0536, 0.1629, 0.825], ["Si", "4e", 0.4567, 0.159, 0.2527], ["O", "4e", 0.1057, 0.193, 0.1543], ["O", "4e", 0.1239, 0.6604, 0.7474], ["O", "4e", 0.1344, 0.0176, 0.7447], ["O", "4e", 0.3665, 0.6604, 0.1797], ["O", "4e", 0.3769, 0.5009, 0.6979], ["O", "4e", 0.3938, 0.2185, 0.5115]], "relaxed_in": "r²SCAN", "starting_structure": "a measured one from the Crystallography Open Database"}, "values": {"host_band_gap_eV": 6.73, "stable_charges": [1, -1], "transition_levels": [{"charges": "+1/-1", "above_valence_band_eV": 4.68, "below_conduction_band_eV": 2.06}]}, "ground_state": {"method": "r²SCAN", "program": "our DFT code", "energy_above_hull_meV_per_atom": 0, "magnetic_order": "none"}, "notes_on_the_results": {"notes": ["Charges from +1 to −1 were calculated, in a supercell of 80 atoms whose images lie 9.6 Å apart. There, at one mean-value k-point, away from Γ, VASP relaxed 35 defect structures with PBEsol, and then, with r²SCAN, the best at each charge that the defect held. A relaxation stops, often at its first step in the second functional, once it is predicted to gain under 4 meV more in the first or 8 meV in the second, and that gain is counted. One that runs out of steps may have up to 50 meV left. The size correction (after Kumagai and Oba) uses a static permittivity of 6.0 to 7.5 by axis. Each of three sites of O had its own search through the charges. The numbers here are for the site O6, on which the defect costs least in r²SCAN, to within 0.05 eV, at a charge of −1. Of the six sites that O has, only three were calculated.", "VASP then relaxed the perfect cell and three of the defect's structures in HSE06, on the same lattice. The perfect cell's atoms moved by up to 0.01 Å, which gained 0.02 eV, and the defect's structures were given the same moves beforehand. The valence-band top is the perfect cell's highest level, moved by r²SCAN's step from its k-point to the true top. The gap of 6.73 eV is HSE06's by our DFT code on r²SCAN's structure, plus the 0.01 eV by which relaxing widened it at the cell's k-point.", "With r²SCAN, VASP also relaxed the states that are stable or nearly so in a larger supercell, of 160 atoms whose images lie 12.3 Å apart, and corrected them likewise. That changed their energies by +0.01 eV at +1, −0.02 eV at 0 and +0.04 eV at −1. HSE06 wasn't run in that cell, and its energies at those charges are given the same changes.", "As the Fermi level rises through the gap, the defect's charge goes from +1 to −1. (+1/−1) lies 4.68 eV above the valence-band top and 2.06 eV below the conduction-band bottom. It takes more than one electron at once (negative U), and there the charge 0 lies 0.69 eV higher.", "Counting from the valence-band top, the study from r²SCAN's energies, in HSE06's gap of 6.72 eV on r²SCAN's structure, has (+1/−1) at 4.69 eV.", "At a charge of +1, it has 2 Si at 1.78 Å, where O had 2 Si at 1.65 Å and 1 Mg at 2.28 Å (of which 1 Mg is now 2.62 Å away). At a charge of −1, it has 1 Si at 1.71 Å and 1 Mg at 1.94 Å, where O had 2 Si at 1.65 Å and 1 Mg at 2.28 Å (of which 1 Si is now 2.81 Å away), and lies 1.1 Å off the site, and one O atom has moved 1.8 Å towards the defect's site.", "The defect's own relaxation in HSE06 gained 0.01 eV at +1, 0.01 eV at 0 and 0.02 eV at −1.", "The levels on the other sites are only for information, and are from r²SCAN's energies in the first supercell, counted from HSE06's valence-band top. On O3 it costs 0.92 eV less in mid-gap, and has (+1/−1) at 5.55 eV. On O4 it costs 0.78 eV less in mid-gap, and has (+1/0) at 5.01 eV; (0/−1) unsettled at 6.49 eV.", "HSE06 often makes so wide a gap too narrow, by a few tenths of an eV or, in the widest, by over 2 eV, so levels may lie further from one edge or both than is given, and one just inside the true gap may be missed."]}, "run_times": {"this_property": ["Our DFT code, r²SCAN single point (40 atoms, 24 k-points): 24 s on 4 vCPUs (Intel Xeon 6975P-C).", "Our DFT code, HSE06 single point with band energies (40 atoms, 16 k-points, bands at 4 k-points): 3.5 min on 16 vCPUs (AMD EPYC).", "Our DFT code, r²SCAN single point with band energies (40 atoms, 54 k-points, bands at 4 k-points): 43 s on 4 vCPUs (AMD EPYC 7R13).", "Our DFT code, r²SCAN DFPT Γ-point phonons, permittivity and Born charges with their ground state (40 atoms, 24 k-points, further k-points of its own for the field's response): 2.1 min on 16 vCPUs (AMD EPYC).", "pydefect, finite-size charge corrections, 39 runs: 2 to 3 s each on 4 vCPUs (AMD EPYC), summing to 86 s.", "Its runs, timed or not, include those on the perfect crystal, and the semilocal search for the defect's structures."]}}